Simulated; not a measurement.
{"formula": "BaCuV2O7", "space_group": "Pnma", "property": "lattice thermal conductivity", "of": {"temperature_K": 300}, "method": {"name": "the phonons' Boltzmann equation with three-phonon, four-phonon and isotope scattering but none by spins, and wave-like tunnelling between branches, on forces from r²SCAN", "program": "The DFT code, phono3py 4.13 and FourPhonon 1.3, with our own scripts for the force constants", "known_error": "In our test of r²SCAN near 300 K on 44 crystals that are bonded in three dimensions, it lay typically 13% above single crystals' measured values and 50% above polycrystals', and one in ten was off by a factor of 2. None of those was a metal or a magnet, or held hydrogen."}, "notes": ["The conductivity is a mean over directions, for the perfect lattice as it is at 0 K, whether or not that survives to this temperature.", "The force constants were fitted to the forces in 36 randomly displaced supercells, with Born charges found by perturbation theory with PBEsol+U, on the crystal as relaxed in that, with a U of 7 eV on Cu and 2.4 eV on V.", "The forces are those of the ferromagnetic state that was calculated, at 0 K. Heat that the spins carry is left out, and so is their scattering of phonons. That scattering would lower the lattice's part, above all where the spins are disordered. In our test at 300 K, MnF₂, MnO and MnTe, and NiO and Fe₂O₃ with a U, came out at 0.7 to 1.4 times their measured conductivities, but Cr₂O₃ at 3.4 times.", "The strongest bonds set the cubic forces' share, which says little of a loosely held atom.", "The carriers' medians are weighted by the heat that each mode carries, and that of the free path needn't be the product of the other two. These medians follow whichever modes still carry the heat, so more scattering can raise them.", "Branches are counted from the lowest at each wavevector.", "The phonons' mesh has 105 wavevectors, and a listed mode's share of the heat is that of all its equivalent wavevectors together. The modes nearest Γ also stand for the longer waves that the mesh misses, so their shares, and those of the lowest frequencies, depend on the mesh.", "Tunnelling between branches is in the conductivity, and is left out of the shares of the heat and of the medians.", "The grains' walls are taken to scatter every phonon.", "An element's sites are numbered in the order in which the structure lists them.", "The heat capacity and the diffusivity too are the vibrations' alone.", "Wavevectors q are in the reciprocal axes of the conventional cell.", "The remaining notes are on the crystal's structure and ground state.", "r²SCAN can choose the wrong magnetic order, or give one to a crystal that really has none."], "caution": "Some of these results are doubtful; see the notes after them.", "structure": {"cell": {"a": 15.068, "b": 5.494, "c": 7.483}, "sites": [["Ba", "4c", 0.2009, 0.25, 0.1171], ["Cu", "4c", 0.1328, 0.25, 0.6143], ["V", "4c", 0.3941, 0.25, 0.8568], ["V", "4c", 0.4097, 0.25, 0.3862], ["O", "4c", 0.0174, 0.25, 0.1396], ["O", "4c", 0.374, 0.25, 0.6185], ["O", "4c", 0.4965, 0.25, 0.9192], ["O", "8d", 0.142, 0.4995, 0.7976], ["O", "8d", 0.1622, 0.4996, 0.4372]], "relaxed_in": "r²SCAN", "starting_structure": "a measured one from the Crystallography Open Database"}, "values": {"conductivity_W_per_m_K": 2.7, "conductivity_by_axis_W_per_m_K": null, "isotopically_pure_conductivity_W_per_m_K": 2.7, "conductivity_in_100_nm_grains_W_per_m_K": 2.2, "frequency_below_which_heat_is_carried_in_100_nm_grains_cm-1": {"50%": 64, "90%": 309}, "percent_of_heat_by_the_lowest_three_branches_in_100_nm_grains": 36, "lattice_thermal_diffusivity_mm2_per_s": 1.2, "isochoric_heat_capacity_MJ_per_m3_K": 2.22, "heat_carriers": {"median_free_path_nm": 16, "median_speed_km_per_s": 2.4, "median_lifetime_ps": 6.2, "percent_of_heat_capacity_that_carries_half_the_heat": 1.1}, "frequency_below_which_heat_is_carried_cm-1": {"50%": 57, "90%": 264}, "percent_of_heat_by_frequency_cm-1": {"0 to 50": 38, "50 to 100": 31, "100 to 150": 8, "150 to 200": 9, "200 to 250": 3, "250 to 300": 2, "300 to 350": 3, "350 to 400": 2, "over 400": 3}, "percent_of_heat_by_branch": {"1": 18, "2": 17, "3": 6, "4": 8, "5": 11, "6": 4, "7 to 132": 36}, "modes_that_carry_the_most_heat": [{"branch": 4, "at": "q = (0, 1/7, 0)", "equivalent_wavevectors": 2, "frequency_cm-1": 51, "speed_km_per_s": 4.8, "lifetime_ps": 13, "percent_of_heat": 3.3}, {"branch": 5, "at": "q = (1/3, 1/7, 0)", "equivalent_wavevectors": 4, "frequency_cm-1": 55, "speed_km_per_s": 4.4, "lifetime_ps": 7.7, "percent_of_heat": 2.7}, {"branch": 1, "at": "q = (1/3, 1/7, 0)", "equivalent_wavevectors": 4, "frequency_cm-1": 33, "speed_km_per_s": 3.1, "lifetime_ps": 15, "percent_of_heat": 2.7}, {"branch": 2, "at": "q = (1/3, 1/7, 1/5)", "equivalent_wavevectors": 8, "frequency_cm-1": 44, "speed_km_per_s": 2.7, "lifetime_ps": 11, "percent_of_heat": 2.7}, {"branch": 5, "at": "q = (1/3, 0, 1/5)", "equivalent_wavevectors": 4, "frequency_cm-1": 58, "speed_km_per_s": 4.4, "lifetime_ps": 7.0, "percent_of_heat": 2.5}, {"branch": 5, "at": "q = (0, 0, 1/5)", "equivalent_wavevectors": 2, "frequency_cm-1": 53, "speed_km_per_s": 5.0, "lifetime_ps": 8.6, "percent_of_heat": 2.5}, {"branch": 2, "at": "q = (0, 1/7, 0)", "equivalent_wavevectors": 2, "frequency_cm-1": 30, "speed_km_per_s": 3.4, "lifetime_ps": 19, "percent_of_heat": 2.5}, {"branch": 2, "at": "q = (0, 0, 1/5)", "equivalent_wavevectors": 2, "frequency_cm-1": 30, "speed_km_per_s": 3.2, "lifetime_ps": 19, "percent_of_heat": 2.3}], "heat_capacity_weighted_anharmonic_linewidth_percent_of_frequency": 2.6, "cubic_forces_at_classical_thermal_displacements_percent_of_harmonic": 15, "four_phonon_percent_of_heat_carrying_phonons_scattering": 13, "tunnelling_percent_of_conductivity": 18}, "ground_state": {"method": "r²SCAN", "program": "dft", "energy_above_hull_meV_per_atom": 0, "magnetic_order": "ferromagnetic", "kind_of_order_is_decided_in_this_method": false}, "notes_on_the_results": {"notes": ["The values by direction aren't settled, since the mesh of phonons is too coarse for them.", "The conductivity would be 15% higher without four-phonon scattering, and unchanged in the relaxation-time approximation.", "Our own correction for the longest sound waves, which phono3py's mesh samples poorly, gives 13% of the conductivity.", "Tunnelling isn't calculated again for the mean values without four-phonon scattering, with one isotope of each element and in grains, but is held at 0.47 W/(m K).", "By the fitted force constants, the lowest optical mode at Γ is 37 cm⁻¹, moving the atoms mostly along c, with 43% of its kinetic energy on Ba, 21% on V (11% on V2), 21% on O and 16% on Cu; and the lowest mode of the waves that double the cell, at q = (1/2, 0, 0), is 20 cm⁻¹, moving the atoms mostly along b, with 33% of its kinetic energy on Ba, 27% on O, 25% on V (13% on V2 and 12% on V1) and 15% on Cu. Under 40 cm⁻¹ the fit can be off by tens of cm⁻¹, and can hide a weak instability.", "A separate calculation of its harmonic spectrum, by frozen waves, found no imaginary mode at its own wavevectors.", "The remaining notes are on the crystal's structure and ground state.", "The magnetic order is undecided, since the lowest states are too close to rank with confidence.", "Without a U, the gap in r²SCAN of a compound with moments on an open d shell can be several times too narrow."]}, "run_times": {"this_property": ["Drawing of randomly displaced supercells: 4 s on 4 vCPUs (AMD EPYC).", "r²SCAN single point, 40 runs (spin-polarised): from 54 s (132 atoms, 3 k-points) to 7.9 min (220 atoms, 2×2×2 k-mesh) on 16 vCPUs (AMD EPYC), summing to 88 min.", "PBEsol+U single point, 2 runs (44 atoms, 18 k-points, spin-polarised): 60 to 79 s each on 4 vCPUs (AMD EPYC).", "PBEsol+U single point (44 atoms, 64 k-points, spin-polarised): 58 s on 16 vCPUs (AMD EPYC).", "PBEsol+U search for the lowest filling of the orbitals (44 atoms, 6 k-points, spin-polarised, light settings): 2.3 min on 4 vCPUs (AMD EPYC).", "PBEsol+U relaxation (44 atoms, 18 k-points, spin-polarised, 6 steps): 46 s on 16 vCPUs (AMD EPYC).", "PBEsol+U single point with band energies, 2 runs (44 atoms, 64 k-points, spin-polarised): 50 s (bands at 11 k-points) and 94 s (bands at 36 k-points) on 16 vCPUs (AMD EPYC).", "PBEsol+U DFPT permittivity and Born charges with their ground state (44 atoms, 24 k-points, spin-polarised): 41 min on 16 vCPUs (AMD EPYC).", "phono3py and FourPhonon, phonon Boltzmann transport with three-phonon scattering and randomly sampled four-phonon processes, after a fit of force constants to given forces (44 atoms, 105 three-phonon q-points): 9.9 min on 16 vCPUs (AMD EPYC).", "Together these used 38 vCPU-hours."]}}